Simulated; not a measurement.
{"formula": "Ge", "space_group": "P6_3/mmc", "property": "point defect", "of": {"defect": "interstitial H"}, "method": {"name": "HSE06 supercell at one k-point, with the atoms held where r²SCAN left them after a search in PBEsol, and corrected for its size", "program": "VASP 6.6.1, with our DFT code for the band gap and the permittivities, our DFT code for the step to the valence-band top, and pydefect 0.10.1 for the correction", "known_error": "Hydrogen's levels were 0.09 eV from measured ones on average in eight semiconductors; those tests had no host whose gap r²SCAN closes. Any check of this hybrid's levels against measurement, here or in the notes, used r²SCAN's step from the supercell's highest filled level to the valence-band top. None was repeated with the hybrid's own step, which is used here. That step is calculated in our DFT code, and is taken to be the same in VASP."}, "notes": ["Only the nearest neighbours are listed, so longer bonds may be left out."], "caution": "Some of these results are doubtful; see the notes after them.", "values": {"host_band_gap_eV": 0.39, "stable_charges": [1, -1], "transition_levels": [{"charges": "+1/-1", "above_valence_band_eV": 0.16, "below_conduction_band_eV": 0.23}]}, "structure": {"cell": {"a": 3.996, "c": 6.603}, "sites": [["Ge", "4f", "1/3", "2/3", 0.063]], "relaxed_in": "r²SCAN", "starting_structure": "a calculated one from the Materials Project"}, "ground_state": {"method": "r²SCAN", "program": "our DFT code", "energy_above_hull_meV_per_atom": 16, "magnetic_order": "none"}, "notes_on_the_results": {"notes": ["Charges from +1 to −1 were calculated, in a supercell of 48 atoms whose images lie 10.4 Å apart. There, at one mean-value k-point, away from Γ, VASP relaxed eleven defect structures with PBEsol, and then, with r²SCAN, the best at each charge that the defect held. A relaxation stops, often at its first step in the second functional, once it is predicted to gain under 4 meV more in the first or 8 meV in the second, and that gain is counted. One that runs out of steps may have up to 50 meV left. The size correction (after Kumagai and Oba) uses a static permittivity of 13.9 to 15.6 by axis, from our DFT code's perturbation theory with r²SCAN. That functional gives this crystal a direct gap of only 0.10 eV, so the permittivity is a rough one, from a coarse k-mesh that avoids the points of high symmetry.", "VASP then ran HSE06 on three of the defect's structures and on the perfect cell, with the atoms held. Those are the states that were stable in r²SCAN or might become so, and the hybrid hasn't tested any other charge. The valence-band top is the perfect cell's highest level, moved by HSE06's own step from its k-point to the true top, and the gap of 0.4 eV is HSE06's by our DFT code. The step from the perfect cell's highest filled level to the valence-band top is 0.58 eV, by two HSE06 runs in our DFT code on r²SCAN's structures: the perfect supercell at its one k-point, and the crystal's own cell on a k-mesh. Having only one k-point shifts that level, usually downwards through the exact exchange, and counting the step from it cancels that error.", "As the Fermi level rises through the gap, the defect's charge goes from +1 to −1. (+1/−1) lies 0.16 eV above the valence-band top and 0.23 eV below the conduction-band bottom. It takes more than one electron at once (negative U), and there the charge 0 lies 0.14 eV higher by a hydrogen-like estimate.", "Counting from the valence-band top, the study from r²SCAN's energies, in the same gap, has (+1/−1) at 0.08 eV.", "At a charge of +1, it has 2 Ge at 1.64 Å. At a charge of −1, it has 1 Ge at 1.64 Å.", "The remaining notes are on the crystal's structure and ground state.", "Another structure of this formula, a measured one (COD 9011999) in space group Fd-3m, lies 15 meV per atom below the crystal.", "In r²SCAN, a gap as narrow as this crystal's is often half the real one, or less."]}, "run_times": {"this_property": ["Our DFT code, r²SCAN single point, 2 runs (4 atoms): 5 s (144 k-points) and 12 s (2,890 k-points) on 4 vCPUs (AMD EPYC).", "Our DFT code, HSE06 single point with band energies, 3 runs (4 atoms, 196 k-points): from 17 s (bands at 1 k-point) to 19 s (bands at 3 k-points) on 16 vCPUs (AMD EPYC), summing to 55 s.", "Our DFT code, r²SCAN single point with band energies (4 atoms, 320 k-points, bands at 4 k-points): 4 s on 4 vCPUs (AMD EPYC).", "Our DFT code, r²SCAN DFPT permittivity and Born charges with their ground state (4 atoms, 144 k-points): 2.2 min on 4 vCPUs (AMD EPYC).", "Our DFT code, r²SCAN DFPT Γ-point phonons with their ground state (4 atoms, 144 k-points): 3.0 min on 4 vCPUs (AMD EPYC).", "pydefect, finite-size charge corrections, 13 runs: 2 to 3 s each on 4 vCPUs (AMD EPYC), summing to 29 s.", "Our DFT code, HSE06 single point of the perfect supercell for the step to the valence-band top (48 atoms, 1 k-point): 7 s on 16 vCPUs (Intel Xeon).", "Our DFT code, HSE06 single point with band edges for the step to the valence-band top (4 atoms, 196 k-points): 4 s on 16 vCPUs (Intel Xeon).", "Its runs, timed or not, include those on the perfect crystal, and the semilocal search for the defect's structures."]}}